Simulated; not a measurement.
{"formula": "La4RuPd", "space_group": "C2/c", "property": "orbital make-up of the electronic states", "method": {"name": "r²SCAN, with Löwdin's projections of the states", "program": "our DFT code", "known_error": "In our tests on 61 crystals, our DFT code and VASP agreed within 0.05 eV on a centre and 1 point on a share nine times in ten, but another choice of orbitals often changes a share by 10 to 60% of itself, and typically moves a centre by 0.1 eV, or by 0.3 for an early metal's d and 0.7 for a metal's p."}, "notes": ["Our DFT code projects the states on free atoms' orbitals, made orthogonal by Löwdin's method, and our own script averages over energy, so counts and shares are approximate.", "A shell's centre is the mean energy of the middle 80% of its filled states, over all its element's atoms, and its marks are the means around their 10% and 90% points. Its count includes its share of the bonds, so a formally empty shell has one too.", "Energies are from the Fermi level, and states are counted down to −12 eV, or −17 for La 5d. A shell may have gaps between its marks, so its centre is a mean and needn't be a level. Weight in a distant band can pull a mark far out, and the centre too.", "Densities of states are of both spins, and are converged to about 5%, except beside narrow peaks and in dips. Those at the Fermi level are averaged over about 0.1 eV, so beside a steep edge they take in its tail.", "The rest of the states lies in shells that aren't named, such as most elements' outer s, or in no orbital, as between the atoms. Most metals' empty p shells aren't projected on, so their neighbours' counts and shares take in part of that weight.", "The d shell of La is wide enough to take in part of the neighbours' states, so its weight in the filled states and at the Fermi level can be too high.", "The f shell of La is empty in the free atom, so its count is mixed in from other states, and its weight in the filled states and at the Fermi level depends much on the projection."], "caution": "The crystal's structure or ground state is in some doubt; see the notes after the results.", "structure": {"cell": {"a": 8.674, "b": 12.734, "c": 6.504, "beta": 102.46}, "sites": [["La", "8f", 0.106, 0.1658, 0.0247], ["La", "8f", 0.1882, 0.4175, 0.4397], ["Ru", "4e", 0, 0.0004, 0.25], ["Pd", "4e", 0, 0.6227, 0.25]], "relaxed_in": "r²SCAN", "starting_structure": "a calculated one from the Alexandria database"}, "values": {"filled_shells": {"La 5d": {"electrons_per_atom": 2.2, "centre_eV": -1.64, "lower_mark_eV": -3.4, "upper_mark_eV": -0.2}, "La 4f": {"electrons_per_atom": 0.2, "centre_eV": -1.67, "lower_mark_eV": -3.3, "upper_mark_eV": -0.2}, "Ru 4d": {"electrons_per_atom": 7.3, "centre_eV": -2.2, "lower_mark_eV": -3.0, "upper_mark_eV": -1.2}, "Pd 4d": {"electrons_per_atom": 9.2, "centre_eV": -3.37, "lower_mark_eV": -3.6, "upper_mark_eV": -2.9}}, "states_at_the_fermi_level_per_eV_per_atom": 0.9, "mean_states_per_eV_per_atom_in_ranges_from_the_fermi_level": {"−1.5 to 0 eV": 0.79, "−0.3 to 0 eV": 0.92, "0 to 0.3 eV": 0.94, "0 to 1.5 eV": 1.27}, "shares_at_the_fermi_level_percent": {"La 5d": 68, "Ru 4d": 8, "La 4f": 7, "Pd 4d": 3, "the rest": 14}, "states_at_the_fermi_level_per_eV_per_atom_of_its_element": {"La 5d": 0.92, "La 4f": 0.094, "Ru 4d": 0.42, "Pd 4d": 0.15}}, "ground_state": {"method": "r²SCAN", "program": "our DFT code", "energy_above_hull_meV_per_atom": 37, "magnetic_order": "ferromagnetic"}, "notes_on_the_results": {"notes": ["Within 1.5 eV of the Fermi level the density of states, per eV and atom and averaged over about 0.1 eV, is highest (1.84) at the upper end of that range. Within 1.5 eV of the Fermi level it is lowest (0.55) at the lower end of that range.", "The remaining notes are on the crystal's structure and ground state.", "DFT often gives a metal weak moments that the real one lacks, so this one's may not be real."]}, "run_times": {"this_property": ["Our DFT code, r²SCAN single point with density of states (12 atoms, 150 k-points, 1,100-point k-mesh for the density of states, spin-polarised): 3.4 min on 16 vCPUs (AMD EPYC)."]}}